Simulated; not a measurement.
{"formula": "Pt2SeS", "space_group": "P-4m2", "property": "large polarons", "method": {"name": "r²SCAN, by Fröhlich's model and Feynman's solution of it, from the band masses, the Born charges and the vibrations at Γ", "program": "dft", "known_error": "In our tests on six simple semiconductors and halides, the electrons' coupling lay within 20% of the value that follows from measurements in five (listed by Devreese, arXiv:cond-mat/0004497) and was half of it in CuCl (whose measured phonon we took from memory), and holes, edges of d or f bands and compounds of Pb, Bi or Po weren't tested."}, "notes": ["Spin–orbit coupling is left out. Where an edge is made of the levels of Pt or Se, other than s levels, it can change that carrier's mass severalfold, and the other values change with the mass.", "Masses are in electron masses, at the polar phonons' energy from each band edge, and α is the Fröhlich coupling. The model leaves out short-range forces, which can trap a carrier whatever its α."], "caution": "Some of these results are doubtful; see the notes after them.", "values": {"electron_frohlich_coupling": 0.219, "electron_polaron_binding_meV": 3.2, "electron_polaron_mass_m_e": 0.87, "hole_frohlich_coupling": null, "hole_polaron_binding_meV": null, "hole_polaron_mass_m_e": null, "mean_longitudinal_polar_phonon_meV": 14}, "structure": {"cell": {"a": 3.58, "c": 6.277}, "sites": [["Pt", "2g", 0, 0.5, 0.26], ["Se", "1a", 0, 0, 0], ["S", "1d", 0, 0, 0.5]], "relaxed_in": "r²SCAN", "starting_structure": "a calculated one, made by putting other elements into a structure from the Materials Project or the Crystallography Open Database and relaxing it with the learned potential PET-OMat"}, "ground_state": {"method": "r²SCAN", "program": "dft", "energy_above_hull_meV_per_atom": 23, "magnetic_order": "none"}, "notes_on_the_results": {"notes": ["ε∞ is 13.52 and ε₀ is 14.9, and 1/ε∞ − 1/ε₀, as a mean over directions, is 0.00750. The longitudinal polar modes that screen most lie at about 13 meV.", "Electrons, at M: the conductivity mass is 0.84, and α uses ⟨√m⟩² = 0.84. Summed over the polar modes, α is 0.22, and with a mean phonon of 14 meV the length √(ħ/2mω) is 17.7 Å. The polaron is bound by 3.2 meV, and its mass is 0.87.", "Holes, at M: the conductivity mass is 1.0, and α uses ⟨√m⟩² = 1.3, over 2 bands. Summed over the polar modes, α is 0.24, and with a mean phonon of 14 meV the length √(ħ/2mω) is 14.2 Å. The polaron is bound by 3.5 meV, and its mass is 1.1. With the band's anisotropy, the coupling is taken to add to the polaron's mass as α = 0.34 would in a round band. By direction and band, the masses run from about 0.19 to 9.6 or more, so one mass stands for them only roughly. None of these numbers for the holes counts as a value, since in r²SCAN another valley at X, or a flat stretch of the band, lies within 0.05 eV of their edge, and the model leaves that out.", "With so narrow a calculated gap, ε∞ and a light band's mass can be far off, and the polarons' values with them.", "The remaining notes are on the crystal's structure and ground state.", "At its size, the gap in r²SCAN is typically 20 to 40% too narrow, by our tests, and can be under half the real one."]}, "run_times": {"this_property": ["r²SCAN DFPT Γ-point phonons, permittivity and Born charges with their ground state (4 atoms, 486 k-points, 1,152-point k-mesh for the density and further k-points of its own for the field's response): 33 s on 16 vCPUs (AMD EPYC).", "r²SCAN single point with band energies, 4 runs (4 atoms, 294 k-points): from 7 s (bands at 3 k-points) to 11 s (bands at 49 k-points) on 4 vCPUs (AMD EPYC), summing to 34 s.", "Together these used 11 vCPU-minutes."]}}